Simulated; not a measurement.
{"series": "Exchange of X in CuX2 with NH3, in the gas", "what_changes": "the ligand X", "about": "These values are gathered from the members' own records, and the series may have further members that aren't given here. A pair of members is compared in the methods that have both. The methods disagree on it if two put it in opposite orders, each by more than any stated margin, and it's otherwise too close to tell if one is within that margin. Signs are counted likewise. A percentage is null where the mean size is within the margin. Agreement between methods doesn't show that they're right.", "quantities": [{"quantity": "the reaction's enthalpy at 298 K, in kJ/mol", "methods_and_checks": ["Single points, in Gaussian bases, on PBE0-D3(BJ) structures, with shared vibrational and spin–orbit terms. CCSD(T) is in a triple-zeta basis, with MP2's correction to quadruple zeta. A member may never have been made. The check that follows covers only the members that are marked as within it. On 30 measured exchange enthalpies (nearly all the mean, per ligand, of replacing all of a centre's halides, methyls or hydrides with HF or water), ωB97M-V is off by a mean of 5 kJ/mol (11%), and passes the marks that were set beforehand."], "members": [{"member": "Cu(acac)2 (X = acac, acetylacetonato)", "ωB97M-V": 108.4, "PBE0-D3(BJ)": 100.2, "r²SCAN-D4": 100.7, "ωB97M(2)": 102.1}, {"member": "Cu(hfac)2 (X = hfac, hexafluoroacetylacetonato)", "ωB97M-V": 113.0, "PBE0-D3(BJ)": 107.0, "r²SCAN-D4": 107.2, "ωB97M(2)": 103.1}, {"member": "Cu(thd)2 (X = thd, 2,2,6,6-tetramethyl-3,5-heptanedionato)", "ωB97M-V": 112.3, "PBE0-D3(BJ)": 104.3, "r²SCAN-D4": 104.7, "ωB97M(2)": 106.9}, {"member": "Cu(dmap)2 (X = dmap, 1-dimethylamino-2-propoxo)", "ωB97M-V": 109.8, "PBE0-D3(BJ)": 101.4, "r²SCAN-D4": 104.5, "ωB97M(2)": 110.7}], "agreement": {"margin": 4.0, "all methods": {"on_each_member's_sign": {"agree": 4, "disagree": 0}, "on_each_pair's_order": {"agree": 0, "disagree": 1, "too_close_to_tell": 5}}, "PBE0-D3(BJ) against ωB97M-V": {"on_each_member's_sign": {"agree": 4, "disagree": 0}, "on_each_pair's_order": {"agree": 1, "disagree": 0, "too_close_to_tell": 5}, "mean_difference": -7.65, "mean_absolute_difference_as_percent_of_the_mean_size": 6.9, "mean_absolute_difference_in_changes_between_members_as_percent_of_their_mean_size": null}, "r²SCAN-D4 against ωB97M-V": {"on_each_member's_sign": {"agree": 4, "disagree": 0}, "on_each_pair's_order": {"agree": 1, "disagree": 0, "too_close_to_tell": 5}, "mean_difference": -6.6, "mean_absolute_difference_as_percent_of_the_mean_size": 6.0, "mean_absolute_difference_in_changes_between_members_as_percent_of_their_mean_size": null}, "ωB97M(2) against ωB97M-V": {"on_each_member's_sign": {"agree": 4, "disagree": 0}, "on_each_pair's_order": {"agree": 0, "disagree": 0, "too_close_to_tell": 6}, "mean_difference": -5.18, "mean_absolute_difference_as_percent_of_the_mean_size": 5.1, "mean_absolute_difference_in_changes_between_members_as_percent_of_their_mean_size": null}}}]}